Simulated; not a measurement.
{"formula": "SrTa4S8", "space_group": "C2/m", "property": "Bader charges", "method": {"name": "r²SCAN, with Bader's analysis of the density", "program": "our DFT code", "known_error": "In our tests on over 100 crystals, our DFT code's and VASP's mean charges of an element differed by 0.01 e in the median, and by about 0.3 e at most, in perchlorates, where our DFT code's match a calculation with all the electrons."}, "notes": ["Sites are numbered by element in the order of the structure's list, and are given only where an element's atoms differ by 0.05 e or more.", "A Bader charge is not an oxidation state: in a salt it's usually smaller, and in an alloy it also counts how the atoms share the space.", "Our own script averages the atoms' charges, and gives any maximum of the density on a bond between two like atoms of a non-metal or metalloid to those atoms.", "The values leave out spin–orbit coupling.", "The remaining notes are on the crystal's structure and ground state.", "r²SCAN can choose the wrong magnetic order, or give one to a crystal that really has none."], "caution": "The crystal's structure or ground state is in some doubt; see the notes after the results.", "structure": {"cell": {"a": 11.838, "b": 6.907, "c": 9.048, "beta": 126.44}, "sites": [["Sr", "2a", 0, 0, 0], ["Ta", "4h", 0, 0.2929, 0.5], ["Ta", "4i", 0.2765, 0, 0.5081], ["S", "4i", 0.0082, 0, 0.3298], ["S", "4i", 0.4713, 0, 0.2574], ["S", "8j", 0.2393, 0.2535, 0.2949]], "relaxed_in": "r²SCAN", "starting_structure": "a calculated one from the Alexandria database"}, "values": {"mean_charges_e": {"Sr": 1.6, "Ta": 1.8, "S": -1.1}, "charges_of_unlike_sites_e": {"Ta1": 1.7, "Ta2": 1.89, "S1": -1.14, "S2": -1.03, "S3": -1.11}, "mean_basin_volumes_Å3": {"Sr": 21.0, "Ta": 12.7, "S": 27.5}}, "ground_state": {"method": "r²SCAN", "program": "our DFT code", "energy_above_hull_meV_per_atom": 88, "magnetic_order": "antiferromagnetic"}, "notes_on_the_results": {"notes": ["The remaining notes are on the crystal's structure and ground state.", "Another structure of this formula, one built by analogy with a form of AgTa₄S₈, in space group P-1, lies 49 meV per atom below the crystal.", "In r²SCAN, a gap as narrow as this crystal's is often half the real one, or less."]}, "run_times": {"this_property": ["Our DFT code, r²SCAN single point with Bader charges (13 atoms, 300 k-points, spin-polarised): 89 s on 16 vCPUs (AMD EPYC)."]}}